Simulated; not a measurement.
{"formula": "La6ScSe8", "space_group": "Fm-3m", "property": "optical response and colour of a metal", "method": {"name": "r²SCAN+rVV10", "program": "dft", "known_error": "In our tests on 21 metals, its reflectance near 633 nm missed the measured one by 4 percentage points in the median, but by 19 to 28 in copper, TiN and AuAl₂, and in an earlier test by 38 in VN."}, "notes": ["The spectrum is that of independent particles, without local fields or spin–orbit coupling. The free electrons' damping isn't calculated, but taken as 0.1 eV. The transitions between bands are smeared by 0.1 eV, and their lifetimes, which would smooth peaks and dips, are left out.", "A reflectance is a flat surface's at normal incidence, and the colour is that of its mirror reflection in daylight. They and ε are means over polarisations. The film is free-standing and has that mean ε, and the sunlight is AM1.5G. The sphere is far smaller than the wavelength, and a value for a range is a mean over photon energy. The dip is the lowest clear local minimum from 390 to 750 nm, and its place is only rough.", "r²SCAN+rVV10 misplaces the f levels of La, so the transitions from or to them are unreliable.", "The lowest plasmon is taken as the first energy at which ε₁ rises through zero with an ε₂ under 2, or under 5 if that zero is sharp. The strongest peak of energy loss can lie far higher."], "values": {"unscreened_plasma_energy_of_free_electrons_eV": 3.22, "lowest_plasmon_eV": 1.63, "interband_onset_eV": null, "width_of_clear_window_above_plasmon_eV": 0.0, "reflectance_percent": {"450 nm": 12, "550 nm": 15, "633 nm": 12, "650 nm": 11}, "permittivity_at_633_nm": {"ε1": 2.2, "ε2": 2.2}, "dip_in_reflectance": {"wavelength_nm": 660, "reflectance_percent": 11}, "interband_ε2": {"0.5 eV": 13, "0.75 eV": 9.5, "1 eV": 3.7, "1.25 eV": 1.3, "1.5 eV": 1.3, "2 eV": 2.2, "3 eV": 1.1, "5 eV": 6.5}, "colour_CIELAB": {"L*": 45, "a*": -7, "b*": 5, "C*": 8}, "sunlight_absorbed_by_an_opaque_piece_percent": 59, "daylight_through_a_10_nm_film_percent": 75, "absorption_of_a_small_sphere_in_water_um2_per_um3": {"400 to 700 nm": 11, "700 to 1350 nm": 28}, "mean_interband_ε2_from_800_to_2500_nm": 5.0}, "structure": {"cell": {"a": 12.044}, "sites": [["La", "24d", 0, 0.25, 0.25], ["Sc", "4a", 0, 0, 0], ["Se", "8c", 0.25, 0.25, 0.25], ["Se", "24e", 0.2333, 0, 0]], "relaxed_in": "r²SCAN+rVV10", "starting_structure": "a guess, made by putting other elements into a known structure and scaling its cell"}, "ground_state": {"method": "r²SCAN+rVV10", "program": "dft", "energy_above_hull_meV_per_atom": 30, "magnetic_order": "none"}, "notes_on_the_results": {"notes": ["With the transitions between bands, the lowest plasmon lies at 1.63 eV, where the mean ε₁ rises through zero and ε₂, with the free electrons' part, is 2.0.", "Up to 8 eV, the mean ε₂ of the transitions between bands has local peaks of 2.9 at 2.3 eV, 4.4 at 3.4 eV and 9.1 at 5.6 eV. It is already over 1 at 0.3 eV, the lowest energy that is looked at, so no onset is given. It is over 1 at the plasmon, so no clear window, in which it would stay under 1, opens there.", "Between 0.5 and 5 eV, a small sphere of it in water absorbs with its most prominent peak at 1.38 eV, where its cross-section for each volume is 104 μm² per μm³ and ε is −3.5 + 1.4i. The sphere's plasmon needs ε₁ near −3.5 and a small ε₂."]}, "run_times": {"this_property": ["r²SCAN+rVV10 single point with independent-particle optics (15 atoms, 5×5×5 k-mesh, 298 bands, k·p interpolation between the k-points): 76 s on 4 vCPUs (AMD EPYC)."]}}